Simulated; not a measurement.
{"formula": "C12H10Cl2CsN2O4", "space_group": "P-1", "property": "point defect", "of": {"defect": "C vacancy", "site": ["C", "2i", 0.2702, 0.8605, 0.1998]}, "method": {"name": "r²SCAN+rVV10 supercell at one k-point, searched from several starting structures in PBEsol, corrected for its size, and set against HSE06's band edges", "program": "VASP 6.6.1, with our DFT code for the band edges and the permittivity, and pydefect 0.10.1 for the correction"}, "notes": ["Each charge's spin was chosen at a k-point that splits degenerate levels, and in PBEsol unless another came close there, so a higher one may be the true one. Only the nearest neighbours are listed, so longer bonds may be left out."], "caution": "Some of these results are doubtful; see the notes after them.", "values": {"host_band_gap_eV": 0.77, "stable_charges": [0], "transition_levels": [], "formation_energy_with_fermi_level_at_valence_band_top_eV": {"0": 1.19}, "formation_energy_with_fermi_level_in_mid_gap_eV": 1.19, "growth_for_these_energies": {"chemical_potentials_from_elements_at_0_K_eV": {"C": 0.0}, "in_equilibrium_with": ["the phases into which the crystal would decompose, in its place", "elemental C", "solid CO₂ from the Materials Project", "solid H₂O from the Materials Project", "solid NH₄HCO₃ from the Materials Project"]}, "unpaired_electrons": {"0": 2}}, "structure": {"cell": {"a": 5.947, "b": 10.595, "c": 12.365, "alpha": 108.86, "beta": 92.58, "gamma": 90.78}, "sites": [["Cs", "2i", 0.252, 0.4687, 0.1254], ["C", "2i", 0.2289, 0.0425, 0.9828], ["C", "2i", 0.21, 0.6124, 0.4448], ["C", "2i", 0.2315, 0.9269, 0.879], ["C", "2i", 0.2453, 0.014, 0.0899], ["C", "2i", 0.2417, 0.7995, 0.8825], ["C", "2i", 0.2551, 0.1266, 0.1902], ["C", "2i", 0.2566, 0.8848, 0.0939], ["C", "2i", 0.2579, 0.1625, 0.5456], ["C", "2i", 0.2572, 0.7701, 0.9903], ["C", "2i", 0.2702, 0.8605, 0.1998], ["C", "2i", 0.3885, 0.7226, 0.4922], ["C", "2i", 0.4221, 0.2792, 0.5841], ["O", "2i", 0.1841, 0.3475, 0.8607], ["O", "2i", 0.2158, 0.159, 0.9807], ["O", "2i", 0.275, 0.6546, -0.0076], ["O", "2i", 0.4001, 0.3721, 0.6725], ["N", "2i", 0.2614, 0.2211, 0.2703], ["N", "2i", 0.2791, 0.8421, 0.2872], ["H", "2i", 0.088, 0.6164, 0.5091], ["H", "2i", 0.1178, 0.624, 0.3703], ["H", "2i", 0.1207, 0.1752, 0.6034], ["H", "2i", 0.1917, 0.1493, 0.4585], ["H", "2i", 0.2015, 0.2588, 0.8657], ["H", "2i", 0.2504, 0.3475, 0.7899], ["H", "2i", 0.2836, 0.5138, 0.4195], ["H", "2i", 0.3147, 0.8211, 0.5125], ["H", "2i", 0.3474, 0.0718, 0.5418], ["H", "2i", 0.4664, 0.7203, 0.5736], ["Cl", "2i", 0.2265, 0.9627, 0.7536], ["Cl", "2i", 0.2422, 0.6634, 0.7618]], "relaxed_in": "r²SCAN+rVV10", "starting_structure": "a measured one from the Crystallography Open Database"}, "ground_state": {"method": "r²SCAN+rVV10", "program": "our DFT code", "energy_above_hull_meV_per_atom": 339, "magnetic_order": "none"}, "notes_on_the_results": {"notes": ["Charges from +2 to −2 were calculated, in a supercell of 124 atoms whose images lie 11.9 Å apart. There, at one mean-value k-point, away from Γ, VASP relaxed 18 defect structures with PBEsol, and then, with r²SCAN+rVV10, the best at each charge that the defect held. A relaxation stops, often at its first step in the second functional, once it is predicted to gain under 4 meV more in the first or 8 meV in the second, and that gain is counted. One that runs out of steps may have up to 50 meV left. The size correction (after Kumagai and Oba) uses a static permittivity of 3.8 to 6.5 by axis, from our DFT code's perturbation theory with r²SCAN. That functional gives this crystal a direct gap of only 0.53 eV, so the permittivity is a rough one, from a coarse k-mesh that avoids the points of high symmetry. Of two sites it is on the one that is lowest at a charge of 0, by 0.39 eV in PBEsol. Its other charges were started only there, and on another site its levels may differ. Of the twelve sites that C has, only three were calculated.", "Aligned by the mean electrostatic potential, HSE06's valence-band top lies 0.08 eV below r²SCAN+rVV10's, and its conduction-band bottom 0.17 eV above r²SCAN+rVV10's, whose gap is 0.52 eV with the supercell's settings. Unless it is said below, a deep level stays put while those edges move, so its depth changes by that edge's shift.", "The defect is neutral at every Fermi level, with no level in the gap.", "At a charge of 0, with two unpaired electrons and 36% of the atoms' spin on one N, one N atom nearby moves 1.2 Å, into the empty site, and then has 1 C at 1.28 Å.", "By these energies the crystal can't form from Cl₂, H₂, N₂ and O₂ at 1000 K and 1 bar (−1.20 eV for Cl, −0.71 eV for H, −1.03 eV for N and −1.10 eV for O), so, of the growths that its competing phases allow, the one that needs the least of those gases is taken, whether or not it is the best. These energies put the crystal 339 meV per atom above its competing phases of other formulas, so it is taken as level with them, which narrows the chemical potentials' range or fixes them.", "It didn't settle on every site, so a lower one may have been missed.", "No growth is in equilibrium with so unstable a crystal. Its own atoms' chemical potentials are on average 0.34 eV higher than those that are used, and one element's may be many times that, which would shift the formation energies, but not the levels.", "The remaining notes are on the crystal's structure and ground state.", "At its size, the gap in r²SCAN+rVV10 is typically 20 to 40% too narrow, by our tests, and can be under half the real one."], "on_the_method": {"known_error": "This sort of defect wasn't checked systematically, but donors' levels deeper than 0.1 eV were 0.4 eV from measured ones on average, and anion vacancies' 0.6 eV; formation energies were 0.5 eV off for Schottky and Frenkel pairs, nearly all in halides, and a like calculation of neutral oxygen vacancies was 0.8 eV off."}}, "run_times": {"this_property": ["Our DFT code, r²SCAN single point, 2 runs (62 atoms): 10 s (16 k-points) and 26 s (60 k-points) on 16 vCPUs (AMD EPYC).", "Our DFT code, r²SCAN single point with band energies, 2 runs (62 atoms, 36 k-points): 38 s (bands at 58 k-points) and 1.7 min (bands at 112 k-points) on 16 vCPUs.", "Our DFT code, HSE06 single point with band energies (62 atoms, 12 k-points, bands at 3 k-points): 3.9 min on 32 vCPUs (Intel Xeon).", "Our DFT code, r²SCAN single point with band energies (62 atoms, 30 k-points, bands at 4 k-points): 26 s on 16 vCPUs (Intel Xeon).", "Our DFT code, r²SCAN DFPT permittivity and Born charges with their ground state (62 atoms, 12 k-points): 6.7 min on 16 vCPUs (AMD EPYC).", "Our DFT code, r²SCAN DFPT Γ-point phonons with their ground state (62 atoms, 12 k-points): 5.0 min on 16 vCPUs (Intel Xeon).", "pydefect, finite-size charge corrections, 12 runs: 2 to 3 s each on 4 vCPUs, summing to 28 s.", "Its runs, timed or not, include those on the perfect crystal, and any on an element, but not those behind its hull of competing phases."]}}